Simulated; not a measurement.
{"formula": "Zr4FeCoP2", "space_group": "Pm", "property": "orbital make-up of the electronic states", "method": {"name": "r²SCAN, with Löwdin's projections of the states", "program": "our DFT code", "known_error": "In our tests on 61 crystals, our DFT code and VASP agreed within 0.05 eV on a centre and 1 point on a share nine times in ten, but another choice of orbitals often changes a share by 10 to 60% of itself, and typically moves a centre by 0.1 eV, or by 0.3 for an early metal's d and 0.7 for a metal's p."}, "notes": ["Our DFT code projects the states on free atoms' orbitals, made orthogonal by Löwdin's method, and our own script averages over energy, so counts and shares are approximate.", "A shell's centre is the mean energy of the middle 80% of its filled states, over all its element's atoms, and its marks are the means around their 10% and 90% points. Its count includes its share of the bonds, so a formally empty shell has one too.", "Energies are from the Fermi level, and states are counted down to −12 eV, or −17 for Zr 4d and P 3p. A shell may have gaps between its marks, so its centre is a mean and needn't be a level. Weight in a distant band can pull a mark far out, and the centre too.", "Densities of states are of both spins, and are converged to about 5%, except beside narrow peaks and in dips. Those at the Fermi level are averaged over about 0.1 eV, so beside a steep edge they take in its tail.", "The rest of the states lies in shells that aren't named, such as most elements' outer s, or in no orbital, as between the atoms. Most metals' empty p shells aren't projected on, so their neighbours' counts and shares take in part of that weight.", "The remaining notes are on the crystal's structure and ground state.", "r²SCAN puts the magnetic metals Cr, Fe and Co too low in energy beside many of their compounds, so one that has been made can seem unstable, most of all where that element is among its competing phases.", "r²SCAN can give a metal moments that are too large, or that the real one lacks, and can choose the wrong order."], "structure": {"cell": {"a": 5.285, "b": 3.613, "c": 7.52, "beta": 109.96}, "sites": [["Zr", "1a", 0, 0, 0], ["Zr", "1a", 0.4789, 0, 0.4781], ["Zr", "1b", 0.0622, 0.5, 0.6336], ["Zr", "1b", 0.5552, 0.5, 0.1317], ["Fe", "1a", 0.4069, 0, 0.8459], ["Co", "1b", 0.1327, 0.5, 0.2718], ["P", "1a", 0.9162, 0, 0.3471], ["P", "1b", 0.6364, 0.5, 0.7712]], "relaxed_in": "r²SCAN", "starting_structure": "a calculated one from the Open Quantum Materials Database"}, "values": {"filled_shells": {"Zr 4d": {"electrons_per_atom": 3.1, "centre_eV": -2.08, "lower_mark_eV": -5.7, "upper_mark_eV": -0.4}, "Fe 3d": {"electrons_per_atom": 6.8, "centre_eV": -2.31, "lower_mark_eV": -4.1, "upper_mark_eV": -0.7}, "Co 3d": {"electrons_per_atom": 7.9, "centre_eV": -1.77, "lower_mark_eV": -3.4, "upper_mark_eV": -0.7}, "P 3p": {"electrons_per_atom": 3.8, "centre_eV": -4.27, "lower_mark_eV": -5.8, "upper_mark_eV": -1.4}}, "states_at_the_fermi_level_per_eV_per_atom": 0.54, "mean_states_per_eV_per_atom_in_ranges_from_the_fermi_level": {"−1.5 to 0 eV": 1.01, "−0.3 to 0 eV": 0.72, "0 to 0.3 eV": 0.56, "0 to 1.5 eV": 0.64}, "shares_at_the_fermi_level_percent": {"Zr 4d": 55, "Co 3d": 14, "Fe 3d": 14, "P 3p": 5, "the rest": 12}, "states_at_the_fermi_level_per_eV_per_atom_of_its_element": {"Zr 4d": 0.6, "Fe 3d": 0.6, "Co 3d": 0.63, "P 3p": 0.11}}, "ground_state": {"method": "r²SCAN", "program": "our DFT code", "energy_above_hull_meV_per_atom": 75, "magnetic_order": "antiferromagnetic"}, "notes_on_the_results": {"notes": ["Within 1.5 eV of the Fermi level the density of states, per eV and atom and averaged over about 0.1 eV, is highest (1.51) at −1.40 eV. It stays above half of that from −2.98 to −0.18 eV, which reaches beyond those 1.5 eV. Within 1.5 eV of the Fermi level it is lowest (0.54) at the Fermi level."]}, "run_times": {"this_property": ["Our DFT code, r²SCAN single point with density of states (16 atoms, 210 k-points, 1,170-point k-mesh for the density of states, spin-polarised): 3.5 min on 16 vCPUs (AMD EPYC)."]}}